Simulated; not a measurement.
{"formula": "TiV5Mn4", "space_group": "P4/mmm", "property": "magnetic ground state among collinear orders", "method": {"name": "r²SCAN", "program": "dft", "known_error": "On metals of V to Ni other than oxides and halides in our tests, it told rightly whether a magnet has a net moment or is an antiferromagnet in 82 of 96, made strong magnets' net moments 14% too large on average, and gave moments to 13 of 22 that have no magnetic order. Its competing phases and elements may have used any of our builds. Put on one zero, their energies agreed within 0.13 meV per atom in nine of ten, but about one magnetic run in fifty ended in another state."}, "notes": ["The moments are spins alone, and a site's is that within a sphere whose radius is about 0.4 of its atom's shortest bond.", "A label such as V1 counts that element's sites, in the structure's order.", "Moments that are too large can reverse the polarisation's sign, as they do in iron.", "In our tests r²SCAN made most magnetic metals' net moments too large, a few by over half. A weak moment can be several times too large, and even a large one may not be real.", "r²SCAN's large moments on V made several metals' volumes over 5% too large in our tests."], "caution": "Some of these results are doubtful; see the notes after them.", "structure": {"cell": {"a": 3.004, "c": 15.199}, "sites": [["Ti", "1a", 0, 0, 0], ["V", "1d", 0.5, 0.5, 0.5], ["V", "2h", 0.5, 0.5, 0.1121], ["V", "2h", 0.5, 0.5, 0.3057], ["Mn", "2g", 0, 0, 0.2075], ["Mn", "2g", 0, 0, 0.4026]], "relaxed_in": "r²SCAN", "starting_structure": "a calculated one from the Alexandria database"}, "values": {"magnetic_order": "ferrimagnetic", "kind_of_order_is_decided_in_this_method": true, "net_moment_μB_per_formula_unit": 1.13, "magnetisation_T": 0.096, "site_moments_μB": {"Ti": 0.03, "V1": 1.98, "V2": 1.79, "V3": 1.99, "Mn1": -2.66, "Mn2": -2.67}, "spin_polarisation_at_fermi_level_percent": -5, "list_of_orders": [{"order": "the ground state's order (spins opposed in all of the Mn1–V2 pairs at 2.57 Å, all of the Mn2–V3 pairs at 2.58 Å, all of the Mn2–V1 pairs at 2.59 Å, none of the V2–V2 pairs at 3.00 Å and none at 3.41 Å)", "energy_meV_per_magnetic_atom": 0}, {"order": "spins opposed in all of the Mn1–V2 pairs at 2.57 Å, all of the Mn2–V3 pairs at 2.58 Å, all of the Mn2–V1 pairs at 2.59 Å, none of the V2–V2 pairs at 3.00 Å and all at 3.41 Å", "energy_meV_per_magnetic_atom": 27}, {"order": "spins opposed in all of the Mn1–V2 pairs at 2.57 Å, all of the Mn2–V3 pairs at 2.58 Å, none of the V2–V2 pairs at 3.00 Å and all at 3.41 Å (1.3 to 1.9 μB on only 4/5 of the V)", "energy_meV_per_magnetic_atom": 99}]}, "ground_state": {"method": "r²SCAN", "program": "dft", "energy_above_hull_meV_per_atom": 25}, "notes_on_the_results": {"notes": ["By their coarse meshes of k-points, the list's energies can be several meV off.", "The polarisation is averaged over about 0.1 eV, and is negative since it favours the minority spin.", "Spins are opposed in all of the Mn1–V2 pairs at 2.57 Å and in all of the Mn2–V3 pairs at 2.58 Å.", "This is the lowest state found from 83 collinear starts. The list's distances and energies, per V or Mn atom, are from rougher runs with fewer k-points, on the structure relaxed from parallel spins. Some spins of a parallel start turned over by themselves, so there is no relaxed parallel state to compare with. The list leaves out further states, from +99 up."]}}